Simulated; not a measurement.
{"formula": "KLiNp2Cl8", "space_group": "P-1", "property": "relaxed structure and formation energy", "method": {"name": "r²SCAN+U (U = 1 eV on Np)", "program": "dft", "known_error": "On 18 oxides and halides of Np and Pu in our tests, each left out of the fit of its elements' energies, it missed measured formation enthalpies by 0.04 eV per atom on average, but, partly against estimated enthalpies, it put some halides 0.05 to 0.27 too low."}, "notes": ["The values with spin–orbit coupling rest on a further run, with no atom moved and the spins started along c. All the others leave it out.", "The hull is built from a list of measured and predicted phases of these elements, in the same method. Most of those were relaxed by a learned potential and then loosely by DFT, which in a few left the potential's cell as it was.", "The energies of the metals with a U, and of O₂, F₂ and Cl₂, each have a shift that is fitted to measured formation enthalpies.", "In our tests on halides, partly against estimated enthalpies, the method favoured trivalent Np too much, by up to 0.25 eV per atom, which bears on the energy above the hull.", "A label such as Cl1 counts that element's sites, in the structure's order.", "The formation energy is relative to bcc K, bcc Li, Np's fitted energy and Cl₂'s fitted energy.", "Our list of phases has no other structure of this formula, so none was compared.", "The moments on neptunium are the spins alone, without the orbital moment, which opposes the spin and is usually as large or larger. The real moments on neptunium, and their order, may be quite different, or they may vanish.", "Neptunium has no stable isotope, so this crystal is radioactive.", "The formation energy isn't corrected for spin–orbit coupling.", "In our tests on NpO₂ and PuO₂, the gap in r²SCAN+U was 0.9 to 1.4 eV too narrow (against the measured gaps in McCleskey et al., J. Appl. Phys. 113, 013515, 2013).", "With spin–orbit coupling a gap in r²SCAN+U is usually too narrow, so it needn't be nearer the real one than the gap without.", "r²SCAN+U can choose the wrong magnetic order, or give one to a crystal that really has none."], "caution": "Some of these results are doubtful; see the notes after them.", "structure": {"cell": {"a": 6.422, "b": 6.623, "c": 8.6, "alpha": 90.55, "beta": 90.98, "gamma": 94.17}, "sites": [["K", "1a", 0, 0, 0], ["Li", "1b", 0, 0, 0.5], ["Np", "2i", 0.4998, 0.4991, 0.2589], ["Cl", "2i", 0.228, 0.1699, 0.2904], ["Cl", "2i", 0.2323, 0.1661, 0.719], ["Cl", "2i", 0.2756, 0.6618, 0.4983], ["Cl", "2i", 0.2851, 0.6415, 0.9985]], "relaxed_in": "r²SCAN+U (U = 1 eV on Np)", "before_relaxation": {"source": "a calculated one from the Alexandria database", "space_group": "P-1", "cell": {"a": 6.606, "b": 6.762, "c": 8.529, "alpha": 90.59, "beta": 90.74, "gamma": 95.89}, "sites": [["K", "1a", 0, 0, 0], ["Li", "1b", 0, 0, 0.5], ["Np", "2i", 0.4996, 0.4995, 0.2583], ["Cl", "2i", 0.2184, 0.1842, 0.2897], ["Cl", "2i", 0.2201, 0.1825, 0.7184], ["Cl", "2i", 0.2965, 0.6651, 0.4995], ["Cl", "2i", 0.3053, 0.6527, 0.9994]]}}, "values": {"formation_energy_eV_per_atom": -2.277, "energy_above_hull_meV_per_atom": 92, "band_gap_eV": 2.64, "gap_is_direct": true, "least_direct_gap_eV": 2.64, "density_g_per_cm3": 3.66, "volume_Å3_per_atom": 30.39, "magnetic_order": "ferromagnetic", "kind_of_order_is_decided_in_this_method": false, "net_moment_μB_per_formula_unit": 8.0, "band_gap_with_spin_orbit_eV": 2.45, "dimensions_of_bonding": 3, "is_polar": false, "nearest_neighbours_Å": {"Li–Cl": 2.56, "Np–Cl": 2.71, "K–Cl": 3.04}, "neighbours": {"K": "6 Cl (4 at 3.04 and 2 at 3.10 Å) [KCl₆ octahedron, angles 72 to 108°]", "Li": "6 Cl (2 at 2.56, 2 at 2.57 and 2 at 2.95 Å) [LiCl₆ octahedron, uneven bonds]", "Np": "6 Cl at 2.71 to 2.82 Å [NpCl₆ octahedron, angles 75 to 101°]", "Cl1 and Cl2": "1 Li at 2.56 to 2.57 Å, 1 Np at 2.71 Å and 1 K at 3.04 Å", "Cl3": "2 Np at 2.78 and 2.79 Å and 1 Li at 2.95 Å", "Cl4": "2 Np at 2.82 Å (105° apart) and 1 K at 3.10 Å"}, "lowest_mixture_of_other_formulas": [{"formula": "NpCl3", "space_group": "P6_3/m", "share_of_atoms": 0.5, "formation_energy_eV_per_atom": -2.461, "structure_is_from": "the Materials Project"}, {"formula": "K2NpCl5", "space_group": "Pnma", "share_of_atoms": 0.333, "formation_energy_eV_per_atom": -2.386, "structure_is_by_analogy": true}, {"formula": "LiCl", "space_group": "Fm-3m", "share_of_atoms": 0.167, "formation_energy_eV_per_atom": -2.059, "structure_is_from": "the Materials Project"}], "energy_above_that_mixture_meV_per_atom": 92}, "notes_on_the_results": {"notes": ["DFT reaches this structure both by itself and after a learned potential has taken the relaxation's first steps. No distortion of lower symmetry was looked for, except any that an order of spins or orbitals brings, so the crystal may be unstable against one.", "The lowest orders that were compared lie within 1 meV per magnetic atom of each other, so in this method the crystal would order only below about 10 K, if at all, unless other pairs of spins couple more strongly.", "Through its 6 Cl, Li shares corners with 8 Np. Through its 6 Cl, Np shares edges with 2 Np, and corners with 4 Li. That count leaves out K.", "The magnetic order is undecided, since the lowest states are too close to rank with confidence.", "Occupations of the f shells' natural orbitals, out of 1 for each spin, with U = 1 eV on Np: Np, majority 1.00 × 3, 0.99, 0.04 × 2, 0.01 and minority 0.04 × 2, 0.03, 0.01 × 3, 0.00. These 5f orbitals are found without spin–orbit coupling, which would mix them, so the real states are combinations of them.", "The electrons with a U may settle in several states, and this is the lowest that a search found in this cell. An order of f orbitals can distort a crystal far more here than it really does.", "The band gap is direct, at Γ. Both edges of the gap belong to the majority spin."]}, "run_times": {"relaxation_and_ground_state": ["The learned potential PET-OMat, first guess at the structure, which DFT may not use (12 atoms): 10 s on 4 vCPUs (AMD EPYC).", "r²SCAN+U single point, 13 runs (12 atoms, spin-polarised): from 42 s (18 k-points, light settings) to 6.7 min (32 k-points) on 4 vCPUs (Intel Xeon), summing to 27 min.", "r²SCAN+U single point, 15 runs (24 atoms, spin-polarised): from 17 s (12 k-points, light settings) to 4.0 min (60 k-points) on 16 vCPUs, summing to 14 min.", "r²SCAN+U search for the lowest filling of the orbitals, 3 runs (12 atoms, 8 k-points, spin-polarised, light settings): 52 s to 5.0 min each on 4 vCPUs (Intel Xeon), summing to 8.1 min.", "r²SCAN+U relaxation, with its SCF unconverged (12 atoms, 32 k-points, spin-polarised, 8 steps): 4.9 min on 16 vCPUs (Intel Xeon).", "r²SCAN+U relaxation, 4 runs (12 atoms, spin-polarised): from 2.3 min (18 k-points, 9 steps) to 20 min (32 k-points, 17 steps) on 16 vCPUs (Intel Xeon), summing to 28 min.", "r²SCAN+U single point with band energies, 3 runs (12 atoms, spin-polarised): from 20 s (18 k-points, bands at 18 k-points) to 1.8 min (120 k-points, bands at 125 k-points) on 16 vCPUs (Intel Xeon), summing to 3.2 min.", "r²SCAN+U+SOC single point with band energies, 2 runs (12 atoms, 18 k-points): 3.1 min (bands at 18 k-points) and 4.1 min (with a search for the band edges over many further k-points) on 16 vCPUs.", "Together these used 18 vCPU-hours."]}}